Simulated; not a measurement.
{"formula": "TmP5", "space_group": "P2_1/m", "property": "refractive index and optical absorption", "method": {"name": "r²SCAN by independent particles, moved to HSE06's gap, without excitons, local fields, phonons or spin–orbit coupling", "program": "our DFT code"}, "notes": ["The 4f electrons of Tm are held in the core, so every transition from or to them is missing, and the real crystal can absorb light below these onsets.", "The onsets share the error of HSE06's gap. In our tests on six semiconductors with 4f electrons in the core, HSE06's gap was narrower than the measured one, mostly an edge of absorption, by 0.35 eV on average and by up to 0.6.", "Coordinates of k are in the reciprocal axes of the conventional cell.", "The remaining notes are on the crystal's structure and ground state.", "Tm is calculated as trivalent, with its 4f electrons held in the core, so their moment and levels are left out. Its PAW file is pslibrary's, regenerated with an added f projector that was set by agreement with VASP."], "caution": "Some of these results are doubtful; see the notes after them.", "structure": {"cell": {"a": 4.926, "b": 9.335, "c": 5.314, "beta": 102.45}, "sites": [["Tm", "2e", 0.0014, 0.25, 0.3474], ["P", "2e", 0.275, 0.25, 0.8916], ["P", "4f", 0.285, 0.5286, 0.4041], ["P", "4f", 0.3841, 0.5929, 0.0437]], "relaxed_in": "r²SCAN", "starting_structure": "a calculated one from the Materials Project"}, "values": {"refractive_index_at_long_wavelengths": 3.35, "electronic_permittivity": 11.2, "refractive_index_at_589_nm": 3.77, "refractive_index_at_589_nm_by_polarisation": {"along c": 3.53, "along b": 3.81, "perpendicular to the bc plane": 3.96}, "birefringence_at_long_wavelengths": 0.153, "birefringence_at_589_nm": 0.432, "abbe_number": null, "onset_of_direct_absorption_at_1_per_μm_eV": 1.33, "onset_above_band_gap_eV": 0.64, "onset_of_direct_absorption_at_10_per_μm_eV": 2.31, "direct_absorption_at_589_nm_per_μm": 7.9, "efficiency_of_an_ideal_solar_cell_0.5_μm_thick_by_direct_absorption_percent": 12.0}, "ground_state": {"method": "r²SCAN", "program": "our DFT code", "energy_above_hull_meV_per_atom": 0, "magnetic_order_without_4f_moments": "none"}, "notes_on_the_results": {"notes": ["Every transition is moved up by 0.37 eV, which makes the least direct gap 1.31 eV, as in HSE06. The band gap in HSE06 is 0.69 eV, and without phonons nothing is absorbed between the two.", "The transition across r²SCAN's least direct gap, at a point near k = (0, 0.17, 0.5), is weak: its Kane energy 2|p|²/m is 0.43 eV, as a mean over polarisations. The first transition at that point whose mean Kane energy is 1 eV or more lies 1.28 eV higher.", "Some polarisation reaches 1 per μm at 1.31 eV, and at 1.68 eV all of them do, a spread of 0.37 eV. The first polarisation lies at 21° from c and the last at 34° from a, 89° apart.", "Up to 8 eV, the mean ε₂, smoothed, has a peak of 16 at 5.1 eV.", "Light of 589 nm lies above the direct gap, so the index there is the real part of a complex one, which we haven't tested and which can change fast with the wavelength. The mean index rises by 0.2772 from 656 to 486 nm, for an Abbe number of 10.0, which doesn't count, since the crystal absorbs at or near those wavelengths.", "Sunlight (AM1.5G) offers 60.9 mA/cm² above the band gap of 0.69 eV, of which a film 500 nm thick on a mirror, with no reflection at its front, absorbs 32.9 by direct transitions. With only the radiative loss of a perfect absorber with that gap, a film's efficiency would be 12.0%. With so indirect a gap a real film also absorbs with a phonon's help, as silicon does, and could be far more efficient.", "The remaining notes are on the crystal's structure and ground state.", "In r²SCAN, a gap as narrow as this crystal's is often half the real one, or less."], "on_the_method": {"known_error": "We have no test with 4f electrons held in the core, and in our tests on 54 other crystals with direct gaps over 1.2 eV, it missed the refractive index measured below the gap by 3% on average."}}, "run_times": {"this_property": ["Our DFT code, HSE06 single point with band energies (12 atoms, 72 k-points, bands at 5 k-points): 3.1 min on 16 vCPUs (AMD EPYC).", "Our DFT code, r²SCAN single point with independent-particle optics, 2 runs (12 atoms, 144 k-points): 20 s (1 k-point for the optics, 28 empty bands) and 4.9 min (57 empty bands) on 4 vCPUs (AMD EPYC).", "Together these used 71 vCPU-minutes."]}}